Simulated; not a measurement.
{"formula": "RbHgUCl6", "space_group": "P-31c", "property": "electric field gradients and quadrupole couplings", "method": {"name": "r²SCAN+rVV10", "program": "dft", "known_error": "These runs use the DFT code's usual PAW data, as the ground state did."}, "notes": ["The gradients are for atoms at rest. Vzz is the tensor's principal value of largest size. A coupling is the size of eQVzz/h, for the isotope's tabulated quadrupole moment Q (Stone, IAEA, INDC(NDS)-0833, 2021).", "Spin–orbit coupling is left out, which can move the gradients at and beside Hg and U. In our tests it moved some heavy elements' by next to nothing, and Bi's in Bi₂Se₃ by over half.", "We haven't compared a gradient at Hg with measurement, so the known error doesn't cover it.", "The gradients are those of the magnetic state, whose order, uneven filling of the orbitals or slight distortion can give a site a gradient or an asymmetry that the structure's symmetry forbids. Where it makes a site's atoms differ, the largest is given. An NQR line leaves out the hyperfine field of that order, which would split it.", "The remaining notes are on the crystal's structure and ground state.", "A partly filled 5f shell has several states in r²SCAN, and a calculation can end in one that is up to 0.1 eV per atom above the lowest, with another gap and another ranking of the magnetic orders. In our tests against measurement, r²SCAN bound uranium's fluorides and chlorides too strongly, by 0.06 to 0.24 eV per atom, and most at its highest valences.", "The ground state's moments on uranium are the spins alone, without the orbital moments that spin–orbit coupling brings. The real moments on uranium, and their order, may be quite different, or they may vanish.", "r²SCAN puts the filled 5f levels of uranium too high and the empty ones too low, so the real gap may be much wider than r²SCAN's, as it was by 1.5 to 2 eV in our tests of three dioxides.", "With spin–orbit coupling a gap in r²SCAN+rVV10 is usually too narrow, so it needn't be nearer the real one than the gap without.", "r²SCAN+rVV10 can choose the wrong magnetic order, or give one to a crystal that really has none."], "caution": "The crystal's structure or ground state is in some doubt; see the notes after the results.", "structure": {"cell": {"a": 8.196, "c": 10.823}, "sites": [["Rb", "2c", "1/3", "2/3", 0.25], ["Hg", "2b", 0, 0, 0], ["U", "2d", "2/3", "1/3", 0.25], ["Cl", "12i", 0.0783, 0.4122, 0.6173]], "relaxed_in": "r²SCAN+rVV10", "starting_structure": "a calculated one from the Alexandria database"}, "values": {"sites": {"Rb": {"Vzz_1e21_V_per_m2": 1.96, "asymmetry": 0.0, "isotope": "87Rb", "quadrupole_coupling_size_MHz": 6.32, "highest_NQR_line_MHz": 3.16}, "Hg": {"Vzz_1e21_V_per_m2": 2.86, "asymmetry": 0.01, "Vzz_axis": "along c", "isotope": "201Hg", "quadrupole_coupling_size_MHz": 26.8, "highest_NQR_line_MHz": 13.4}, "U": {"Vzz_1e21_V_per_m2": null}, "Cl": {"Vzz_1e21_V_per_m2": 4.62, "asymmetry": 0.38, "isotope": "35Cl", "quadrupole_coupling_size_MHz": 9.13, "highest_NQR_line_MHz": 4.67}}}, "ground_state": {"method": "r²SCAN+rVV10", "program": "dft", "energy_above_hull_meV_per_atom": 121, "magnetic_order": "antiferromagnetic"}, "notes_on_the_results": {"notes": ["In 10²¹ V/m², Vzz comes out as +7.9 (asymmetry 0.00) at U. That isn't given as a value, since the f shell may be partly filled, and this calculation can't be relied on for which of its orbitals are filled.", "The remaining notes are on the crystal's structure and ground state.", "The crystal's relaxation moved far from the starting structure.", "The crystal's strongest bonds, judged by their lengths, formed layers before its relaxation, and now form a three-dimensional network.", "The spins lie 7.2 Å or more apart and hardly couple, so they would be paramagnetic at all but the lowest temperatures.", "The ground state's band edges weren't searched for again with spin–orbit coupling, so its gap with that may be too wide."]}, "run_times": {"this_property": ["r²SCAN+rVV10 single point with electric field gradients (36 atoms, 48 k-points, spin-polarised): 2.1 min on 16 vCPUs (Intel Xeon)."]}}